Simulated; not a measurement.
{"formula": "CsTaN2", "space_group": "I-42d", "property": "orbital make-up of the electronic states", "method": {"name": "r²SCAN, with Löwdin's projections of the states", "program": "our DFT code", "known_error": "In our tests on 61 crystals, our DFT code and VASP agreed within 0.05 eV on a centre and 1 point on a share nine times in ten, but another choice of orbitals often changes a share by 10 to 60% of itself, and typically moves a centre by 0.1 eV, or by 0.3 for an early metal's d and 0.7 for a metal's p."}, "notes": ["Our DFT code projects the states on free atoms' orbitals, made orthogonal by Löwdin's method, and our own script averages over energy, so counts and shares are approximate.", "A shell's centre is the mean energy of the middle 80% of its filled states, over all its element's atoms, and its marks are the means around their 10% and 90% points. Its count includes its share of the bonds, so a formally empty shell has one too.", "What a shell has below the lowest energy that is counted, as in the 2s bands of N, O and F, is left out, so its count can be short.", "Energies are from the valence-band top, and states are counted down to −12 eV, or −17 for Cs 5p. A shell may have gaps between its marks, so its centre is a mean and needn't be a level. Weight in a distant band can pull a mark far out, and the centre too.", "The shares of the highest filled and the lowest empty state are means over any states that are degenerate with them. Those within 0.3 eV can differ, since a flatter band nearby can outweigh that state.", "The rest of the states lies in shells that aren't named, such as most elements' outer s, or in no orbital, as between the atoms. Most metals' empty p shells aren't projected on, so their neighbours' counts and shares take in part of that weight.", "The empty d shell of Cs isn't projected on, so the other atoms' shares take in part of that weight.", "These states are calculated without spin–orbit coupling, which would split Cs 5p and Ta 5d.", "The remaining notes are on the crystal's structure and ground state.", "The gap in r²SCAN is typically 20 to 30% too narrow, by our tests."], "values": {"filled_shells": {"Cs 5p": {"electrons_per_atom": 5.9, "centre_eV": -8.69, "lower_mark_eV": -9.2, "upper_mark_eV": -8.2}, "Ta 5d": {"electrons_per_atom": 2.8, "centre_eV": -3.12, "lower_mark_eV": -3.8, "upper_mark_eV": -1.6}, "N 2p": {"electrons_per_atom": 4.2, "centre_eV": -2.28, "lower_mark_eV": -3.8, "upper_mark_eV": -0.6}}, "shares_within_0.3_eV_of_the_valence_band_top_percent": {"N 2p": 94, "Ta 5d": 3, "the rest": 3}, "shares_within_0.3_eV_of_the_conduction_band_bottom_percent": {"Ta 5d": 90, "N 2p": 4, "the rest": 6}, "shares_of_the_highest_filled_state_percent": {"N 2p": 98, "the rest": 2}, "shares_of_the_lowest_empty_state_percent": {"Ta 5d": 99, "the rest": 1}}, "structure": {"cell": {"a": 6.212, "c": 8.834}, "sites": [["Cs", "4a", 0, 0, 0], ["Ta", "4b", 0, 0, 0.5], ["N", "8d", 0.4514, 0.25, 0.125]], "relaxed_in": "r²SCAN", "starting_structure": "a calculated one from the Materials Project"}, "ground_state": {"method": "r²SCAN", "program": "our DFT code", "energy_above_hull_meV_per_atom": 0, "magnetic_order": "none"}, "notes_on_the_results": {"notes": ["The highest energy at which Cs 5p holds most of the states is −8.13 eV, and the next band begins 4.15 eV above that."]}, "run_times": {"this_property": ["Our DFT code, r²SCAN single point with density of states (8 atoms, 6×6×6 k-mesh, 13×13×13 k-mesh for the density of states): 32 s on 16 vCPUs (Intel Xeon)."]}}